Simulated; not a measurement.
{"formula": "CuInO3", "space_group": "R3m", "property": "lattice thermal conductivity", "of": {"temperature_K": 300}, "method": {"name": "the phonons' Boltzmann equation by relaxation times, with three-phonon and isotope scattering but none by electrons, and wave-like tunnelling between branches, on forces from r²SCAN", "program": "The DFT code and phono3py 4.13, with our own scripts for the force constants", "known_error": "In our tests near 300 K, some in PBEsol, crystals that were too anharmonic for this method or had imaginary modes came out at 0.3 to 4 times the measured value."}, "notes": ["The crystal is taken as perfectly ordered, and any mixing of its elements on one kind of site, as in a solid solution, would usually lower the conductivity, and greatly if their masses differ widely.", "In r²SCAN the crystal has no gap, or one of under 0.1 eV. Heat that electrons carry, which is most of a good metal's, is left out, and so is their scattering of phonons. In our test, InAs, InSb and black phosphorus, whose calculated gaps are under 0.1 eV, came within 13% of their measured conductivities. Cu, TiC and θ-TaN came within 15% of the lattice's part in published calculations that have that scattering, but W was 4 times as high. Al was about 2 to 3.5 times as high as published even without it. TiN, HfN, TaC and NbC, which were checked for their high values, were 4 to 9 times as high as published lattice parts.", "The supercells' electrons are smeared by 0.2 eV, which weakens any anomaly that comes from the Fermi surface.", "Wavevectors q are in the reciprocal axes of the conventional cell."], "caution": "Some of these results are doubtful; see the notes after them.", "structure": {"cell": {"a": 3.403, "c": 16.849}, "sites": [["Cu", "3a", 0, 0, 0], ["In", "3a", 0, 0, 0.4954], ["O", "3a", 0, 0, 0.1089], ["O", "3a", 0, 0, 0.3392], ["O", "3a", 0, 0, 0.8906]], "relaxed_in": "r²SCAN", "starting_structure": "a calculated one from the Alexandria database"}, "values": {"conductivity_W_per_m_K": null}, "ground_state": {"method": "r²SCAN", "program": "dft", "energy_above_hull_meV_per_atom": 85, "magnetic_order": "none"}, "notes_on_the_results": {"notes": ["The conductivity isn't settled, since the fitted force constants give imaginary phonons, among them a long sound wave of 20i cm⁻¹ at q = (0, 1/12, 1/6) (in the Brillouin zone of R3m), moving the atoms mostly perpendicular to c, with 47% of its kinetic energy on In, 31% on Cu and 22% on O, so the crystal may be unstable at 0 K in this method, though the error from the fit or the k-points can be as large in a soft mode.", "With the imaginary modes simply left out, phono3py gives 1.9 W/(m K) at 300 K, as a mean over directions, with principal values from 1.4 to 2.9. That is by relaxation times and tunnelling, and without four-phonon scattering. It may be far off, and counts as no value. In our test in DFT, five real crystals with modes of up to 110i cm⁻¹ came out at 0.3 to 1.9 times their measured conductivities.", "Its harmonic spectrum, by frozen waves, leaves it unsettled whether any mode is imaginary. The lowest came out at 31i cm⁻¹ at q = (0, 1/8, 1/4).", "The remaining notes are on the crystal's structure and ground state.", "By the formula's charges, there are holes on its Cu or its anions, which r²SCAN may spread too far. So the real crystal may have moments or a gap, as most other salts with such holes do in our calculations."]}, "run_times": {"this_property": ["Drawing of randomly displaced supercells: 1 s on 4 vCPUs (AMD EPYC).", "r²SCAN single point, 168 runs: from 8 s (20 atoms, 80 k-points) to 35 s (30 atoms, 120 k-points) on 16 vCPUs (AMD EPYC), summing to 46 min.", "r²SCAN single point, 2 runs (20 atoms, 4×4×4 k-mesh): 31 to 32 s each on 4 vCPUs (AMD EPYC).", "phono3py, harmonic phonons, after a fit of force constants to given forces (5 atoms, 2,601 q-points): 14 s on 16 vCPUs (Intel Xeon).", "phono3py, phonon Boltzmann transport by relaxation times with three-phonon scattering, after a fit of force constants to given forces (5 atoms, 2,601 q-points): 2.0 min on 16 vCPUs (Intel Xeon).", "Together these used 13 vCPU-hours."]}}